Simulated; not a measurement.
{"material": "amorphous SiO₂/largely crystalline HfO₂ with an oxide layer of 75% Ca and 25% W", "family": "dipole layers between amorphous silica and largely crystalline hafnia", "design": {"dopant": "W", "codopant": "Ca", "share": 75}, "added_cations_1e14_per_cm2": {"Ca": 5.44, "W": 1.81}, "method": "Learned potentials made this structure. NEP89 quenched the two films, and PET-MAD relaxed them, and then, with every mass set to 25 u, melted the middle of the stack at 5000 K, held it at 3200 K for 4.5 ps, cooled it to 1400 K in 9 ps and then to 100 K, and relaxed it. r²SCAN at 500 eV (PAW, Γ point, dipole correction) then relaxed it for up to 12 steps, towards 0.12 eV/Å. Atoms tagged 0 stayed where the potentials put them, and those tagged 2 moved as one body. The undoped stacks' and crystalline oxides' values were calculated beforehand in the DFT code, with the same PAW files. A threshold shift is the vacuum step of a blank, which is the same stack with a layer of HfO₂, less this stack's.", "check_against_measurements": "This method missed its check: for six elements, differences between mean shifts were 0.32 V off, where 0.25 was allowed and predicting no change gives 0.44. That supports a large change's direction, and not its size. The other quantities are unchecked. No measured shift was compared for Ca. No measured shift was compared for W.", "limits": "There is no silicon channel, gate metal or fixed charge, and the layer was put at the interface by hand. The potentials have no explicit long-range electrostatics. PET-MAD's energies favour large dipoles more than r²SCAN's do, so it probably exaggerates differences between layers. The slab's free faces can set its gap. The melt's height is fixed by an assumed volume for each oxide, which the added thickness mostly repeats.", "note": "This is one small glass. Its step scatters from glass to glass by 0.6 to 1.2 V, depending on the layer, so only the mean of many is a prediction. A state's shares are as the DFT code divides it among the atoms, and another division would give other shares.", "zero_of_the_shifts": "The blank only adds HfO₂ to HfO₂, which should shift nothing, yet its vacuum step lies 0.26 ± 0.05 V from that of the stack with no layer, for an unknown cause. So the zero of these shifts is unsure by about that much, and those from the blank were mostly more negative than the measured ones.", "threshold_shift_of_all_cells_V": {"mean": -0.67, "standard_error": 0.084, "cells": 128, "mean_from_the_stack_with_no_layer": -0.406}, "r2SCAN": {"vacuum_step_hafnia_less_silica_eV": -1.564, "slab_gap_eV": 3.867, "highest_filled_state_shares": {"O": 0.95, "Si": 0.04, "Hf": 0.0, "Ca": 0.01, "W": 0.0}, "lowest_empty_state_shares": {"O": 0.4, "Si": 0.0, "Hf": 0.09, "Ca": 0.04, "W": 0.47}, "threshold_shift_V": -0.297, "largest_force_left_eV_per_angstrom": 0.387, "dopants": {"Ca": {"effective_coordination_number": 4.81, "oxygen_bond_angstrom": 2.339, "share_of_its_oxygens_on_Si": 0.55, "share_of_its_oxygens_on_Hf": 0.36}, "W": {"effective_coordination_number": 3.96, "oxygen_bond_angstrom": 1.803, "share_of_its_oxygens_on_Si": 0.0, "share_of_its_oxygens_on_Hf": 0.5}}, "Si_O_Si_bridges": 43, "oxygens_on_one_Si": 10, "O_O_bonds": 0}, "structure_from_the_learned_potentials": {"cell_angstrom": [10.5, 10.5, 29.0], "elements": "O O O O Si O Si O O O O O Si O O Si Si Si O Si Si O O O Si O Si O O Si O O O Si O O O O O Si Si O O Si O O O O O Si Si O O O O O O Si Si O Si O O O Si Si O O Si O O Si O Hf Hf O O O O O O O O O O O O Hf O O Hf Hf O O O Hf Hf O O Hf O Hf Hf O Hf Hf Hf Hf O O Hf O Hf O O O O O O O O O O Hf O O O O Hf Hf Hf Hf O O O O Hf O Hf O O Hf O O Ca O O Ca Ca O O O O O Ca W Ca O W O O O Ca O", "tags": "01001111001000010100011011110001001000001110110010001011111100011010110121211222221112211222122211121112112111222212111121112122211212222221211111111111111111111111", "positions_angstrom": [[7.958, 3.794, 7.551], [6.229, 8.468, 9.879], [5.118, 6.359, 5.251], [9.864, 5.05, 6.0], [2.83, 9.839, 9.41], [0.697, 2.932, 9.622], [3.43, 4.272, 10.84], [6.296, 10.029, 11.969], [9.252, 0.925, 7.702], [0.346, 1.408, 5.57], [4.704, 3.471, 11.539], [6.62, 9.999, 7.565], [1.799, 3.466, 8.514], [5.679, 4.941, 7.34], [5.818, 0.955, 5.392], [1.288, 8.329, 11.527], [1.825, 1.175, 6.247], [6.055, 8.489, 11.472], [1.164, 7.209, 6.458], [4.845, 2.131, 5.943], [5.746, 4.946, 5.707], [6.428, 3.564, 9.598], [6.952, 2.219, 11.809], [1.703, 10.051, 6.253], [0.913, 1.441, 10.325], [4.655, 7.966, 12.026], [8.053, 6.173, 11.731], [6.974, 4.926, 11.721], [5.318, 7.782, 7.581], [0.31, 5.913, 7.032], [3.46, 8.271, 5.906], [2.26, 4.086, 11.904], [8.858, 8.914, 8.732], [5.643, 9.071, 8.514], [2.536, 9.07, 10.786], [2.117, 8.838, 8.331], [7.311, 4.863, 5.242], [4.976, 3.59, 5.191], [1.847, 2.175, 7.535], [2.095, 8.552, 6.733], [9.48, 7.502, 9.36], [0.724, 9.138, 12.788], [7.828, 0.524, 10.014], [9.296, 1.217, 6.073], [9.287, 5.792, 12.633], [3.168, 3.768, 9.309], [4.357, 10.012, 8.832], [9.771, 6.56, 8.057], [8.418, 6.601, 10.191], [6.4, 3.652, 8.024], [5.002, 7.804, 5.981], [8.697, 2.614, 5.497], [0.23, 7.793, 10.387], [8.28, 0.032, 5.524], [10.391, 0.257, 9.866], [8.563, 0.32, 12.686], [3.867, 5.841, 10.704], [9.034, 0.017, 9.032], [7.465, 0.684, 11.6], [2.14, 7.107, 12.292], [6.719, 10.214, 5.928], [3.318, 1.574, 5.669], [5.481, 2.404, 7.453], [0.729, 1.725, 11.868], [9.998, 9.359, 16.577], [8.514, 4.124, 6.055], [2.336, 0.848, 9.739], [6.064, 8.851, 5.303], [6.289, 3.564, 11.19], [7.228, 7.582, 12.212], [1.253, 4.799, 7.764], [3.731, 6.617, 12.137], [6.28, 2.432, 21.986], [9.248, 9.507, 19.435], [7.744, 2.43, 23.378], [8.259, 0.637, 18.75], [5.234, 7.475, 20.169], [1.026, 5.933, 21.989], [1.027, 9.437, 21.985], [1.029, 2.436, 21.995], [9.002, 9.446, 21.788], [3.791, 7.686, 23.744], [7.39, 8.66, 19.671], [3.586, 9.808, 14.616], [0.3, 5.574, 17.363], [6.597, 4.178, 23.808], [3.754, 9.447, 21.789], [0.148, 3.662, 16.288], [3.183, 9.777, 19.081], [3.789, 4.184, 23.755], [5.167, 7.681, 22.279], [7.749, 5.93, 23.377], [6.844, 7.517, 15.461], [1.352, 7.685, 23.797], [9.005, 2.434, 21.796], [5.161, 0.683, 22.278], [5.354, 2.498, 19.501], [0.091, 2.41, 17.902], [9.699, 7.419, 19.883], [10.411, 0.686, 22.28], [5.48, 0.632, 20.202], [5.099, 9.401, 19.207], [1.993, 0.658, 18.498], [6.602, 7.681, 23.804], [7.617, 6.754, 20.022], [7.447, 0.348, 16.843], [7.749, 9.434, 23.374], [3.336, 3.891, 17.659], [7.513, 2.175, 16.442], [10.138, 4.2, 20.117], [2.499, 5.933, 23.374], [6.276, 9.432, 21.989], [2.498, 2.434, 23.383], [9.037, 4.185, 23.751], [2.298, 4.654, 19.211], [1.345, 0.683, 23.807], [2.238, 3.884, 16.075], [5.225, 3.136, 17.611], [8.694, 8.828, 17.453], [8.792, 4.45, 16.198], [9.036, 0.682, 23.753], [7.545, 5.864, 18.336], [2.842, 0.665, 16.728], [0.61, 5.82, 19.246], [6.594, 0.683, 23.803], [4.221, 5.758, 17.786], [3.787, 0.686, 23.751], [1.348, 4.187, 23.809], [10.414, 7.686, 22.276], [9.315, 2.383, 19.512], [3.691, 6.137, 19.705], [10.413, 4.182, 22.283], [4.989, 4.334, 20.184], [9.004, 5.936, 21.792], [9.041, 7.687, 23.745], [3.756, 5.93, 21.792], [2.498, 9.437, 23.373], [3.754, 2.438, 21.797], [5.161, 4.179, 22.283], [5.389, 8.109, 17.645], [6.278, 5.929, 21.992], [7.121, 3.977, 17.189], [2.043, 7.164, 19.637], [6.216, 10.333, 15.244], [7.674, 9.152, 13.942], [9.22, 10.457, 15.639], [10.443, 0.685, 20.124], [0.014, 0.7, 13.63], [2.014, 8.071, 14.441], [0.199, 2.936, 14.492], [0.114, 8.198, 15.689], [0.378, 9.892, 17.858], [4.076, 5.729, 13.386], [3.253, 2.201, 18.92], [8.918, 6.648, 16.412], [5.379, 6.856, 16.319], [3.382, 3.753, 13.882], [5.928, 5.103, 16.003], [4.431, 0.396, 15.689], [4.438, 1.944, 14.896], [5.446, 0.241, 17.56], [3.933, 7.262, 15.467], [0.106, 3.918, 12.385], [7.409, 3.1, 19.129]]}, "structure_after_r2SCAN": {"cell_angstrom": [10.5, 10.5, 29.0], "elements": "O O O O Si O Si O O O O O Si O O Si Si Si O Si Si O O O Si O Si O O Si O O O Si O O O O O Si Si O O Si O O O O O Si Si O O O O O O Si Si O Si O O O Si Si O O Si O O Si O Hf Hf O O O O O O O O O O O O Hf O O Hf Hf O O O Hf Hf O O Hf O Hf Hf O Hf Hf Hf Hf O O Hf O Hf O O O O O O O O O O Hf O O O O Hf Hf Hf Hf O O O O Hf O Hf O O Hf O O Ca O O Ca Ca O O O O O Ca W Ca O W O O O Ca O", "tags": "01001111001000010100011011110001001000001110110010001011111100011010110121211222221112211222122211121112112111222212111121112122211212222221211111111111111111111111", "positions_angstrom": [[7.958, 3.794, 7.551], [6.209, 8.503, 9.908], [5.118, 6.359, 5.251], [9.864, 5.05, 6.0], [2.823, 9.854, 9.406], [0.694, 2.951, 9.6], [3.53, 4.257, 10.78], [6.496, 10.003, 12.019], [9.252, 0.925, 7.702], [0.346, 1.408, 5.57], [4.764, 3.444, 11.542], [6.62, 9.999, 7.565], [1.799, 3.466, 8.514], [5.679, 4.941, 7.34], [5.818, 0.955, 5.392], [1.21, 8.314, 11.527], [1.825, 1.175, 6.247], [6.108, 8.507, 11.514], [1.164, 7.209, 6.458], [4.845, 2.131, 5.943], [5.746, 4.946, 5.707], [6.44, 3.542, 9.599], [7.024, 2.196, 11.827], [1.703, 10.051, 6.253], [0.967, 1.46, 10.273], [4.671, 7.988, 12.034], [8.073, 6.132, 11.659], [7.01, 4.887, 11.727], [5.318, 7.782, 7.581], [0.31, 5.913, 7.032], [3.46, 8.271, 5.906], [2.373, 4.159, 11.85], [8.858, 8.914, 8.732], [5.643, 9.071, 8.514], [2.413, 9.186, 10.821], [2.117, 8.838, 8.331], [7.311, 4.863, 5.242], [4.976, 3.59, 5.191], [1.847, 2.175, 7.535], [2.095, 8.552, 6.733], [9.447, 7.492, 9.336], [0.476, 9.033, 12.765], [7.894, 0.531, 10.032], [9.296, 1.217, 6.073], [9.37, 5.823, 12.499], [3.203, 3.766, 9.268], [4.357, 10.012, 8.832], [9.771, 6.56, 8.057], [8.354, 6.583, 10.118], [6.4, 3.652, 8.024], [5.002, 7.804, 5.981], [8.697, 2.614, 5.497], [0.191, 7.76, 10.363], [8.28, 0.032, 5.524], [10.444, 0.27, 9.843], [8.819, 0.422, 12.633], [4.027, 5.814, 10.692], [9.067, 0.017, 9.031], [7.609, 0.684, 11.636], [2.17, 7.139, 12.182], [6.719, 10.214, 5.928], [3.318, 1.574, 5.669], [5.481, 2.404, 7.453], [0.893, 1.796, 11.81], [11.22, 9.431, 16.617], [8.514, 4.124, 6.055], [2.384, 0.893, 9.676], [6.064, 8.851, 5.303], [6.357, 3.516, 11.189], [7.262, 7.523, 12.188], [1.253, 4.799, 7.764], [3.732, 6.621, 12.059], [7.169, 2.44, 21.978], [10.294, 9.532, 19.44], [8.634, 2.438, 23.371], [9.212, 0.594, 18.698], [6.331, 7.429, 20.147], [1.916, 5.941, 21.982], [1.917, 9.445, 21.978], [1.919, 2.444, 21.988], [9.892, 9.454, 21.78], [4.68, 7.694, 23.737], [8.45, 8.656, 19.637], [4.674, 9.873, 14.307], [1.28, 5.584, 17.396], [7.486, 4.186, 23.8], [4.643, 9.455, 21.782], [1.053, 3.755, 16.27], [4.514, 9.462, 19.003], [4.679, 4.192, 23.748], [6.056, 7.689, 22.272], [8.639, 5.937, 23.37], [8.023, 7.459, 15.378], [2.242, 7.693, 23.79], [9.895, 2.441, 21.789], [6.05, 0.691, 22.27], [6.405, 2.527, 19.467], [0.719, 2.55, 17.795], [10.701, 7.426, 19.921], [11.3, 0.694, 22.273], [6.427, 0.665, 20.178], [6.486, 9.425, 19.119], [3.394, 0.356, 18.423], [7.492, 7.688, 23.796], [8.565, 6.727, 20.033], [8.59, 0.366, 16.72], [8.639, 9.442, 23.367], [4.343, 3.899, 17.637], [8.541, 2.198, 16.32], [11.121, 4.188, 20.14], [3.389, 5.941, 23.367], [7.166, 9.44, 21.982], [3.387, 2.442, 23.376], [9.926, 4.192, 23.744], [3.321, 4.651, 19.197], [2.235, 0.691, 23.799], [3.156, 3.796, 16.124], [6.251, 3.187, 17.587], [9.88, 8.875, 17.432], [9.747, 4.612, 16.061], [9.926, 0.69, 23.745], [8.582, 5.83, 18.355], [4.076, 0.339, 16.632], [1.615, 5.802, 19.286], [7.483, 0.691, 23.796], [5.19, 5.801, 17.706], [4.677, 0.694, 23.744], [2.238, 4.195, 23.802], [11.304, 7.694, 22.268], [10.257, 2.387, 19.512], [4.709, 6.183, 19.65], [11.303, 4.19, 22.276], [5.945, 4.338, 20.158], [9.893, 5.943, 21.784], [9.931, 7.695, 23.738], [4.646, 5.938, 21.784], [3.388, 9.445, 23.366], [4.644, 2.446, 21.79], [6.051, 4.187, 22.275], [6.691, 8.0, 17.635], [7.167, 5.936, 21.985], [8.164, 3.973, 17.113], [3.029, 7.15, 19.644], [7.346, 10.286, 15.107], [8.619, 8.845, 13.586], [10.481, 10.579, 15.721], [11.293, 0.704, 20.17], [0.363, 0.726, 13.54], [3.184, 7.984, 14.452], [1.142, 3.108, 14.415], [1.369, 8.253, 15.779], [1.552, 9.954, 17.945], [3.942, 5.906, 13.46], [4.294, 2.11, 18.792], [10.024, 6.763, 16.452], [6.534, 6.86, 16.253], [3.544, 3.651, 13.808], [6.953, 5.091, 15.953], [5.561, 0.35, 15.448], [5.398, 1.964, 14.814], [6.648, 0.176, 17.471], [5.168, 7.422, 15.353], [0.292, 3.994, 12.431], [8.391, 3.092, 19.094]]}, "run_times": ["melt and quench of 2 cells with the learned potential PET-MAD, 64 runs (164 atoms): 2,000 to 4,723 s each on 4 vCPUs (AMD EPYC, Intel Xeon).", "r²SCAN relaxation, 128 runs (164 atoms): 108 to 701 s each on 16 vCPUs (AMD EPYC, Intel Xeon).", "HSE06 single point, 4 runs (164 atoms): 412 to 460 s each on 16 vCPUs (AMD EPYC)."]}